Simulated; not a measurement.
{"formula": "Ca2La3Mg3", "space_group": "Immm", "property": "a calculation that gave no result", "of": {"calculation": "magnetocrystalline anisotropy", "settings": {"functional": "r2SCAN", "self-consistent": false}}, "method": {"name": "magnetocrystalline anisotropy, for the crystal as relaxed in r²SCAN", "program": "dft"}, "notes": ["The remaining notes are on the crystal's structure and ground state.", "r²SCAN can give a metal moments that are too large, or that the real one lacks, and can choose the wrong order."], "caution": "The crystal's structure or ground state is in some doubt; see the notes after the results.", "structure": {"cell": {"a": 3.969, "b": 5.799, "c": 23.758}, "sites": [["Ca", "4i", 0, 0, 0.2335], ["La", "2a", 0, 0, 0], ["La", "4j", 0.5, 0, 0.3819], ["Mg", "2c", 0.5, 0.5, 0], ["Mg", "4j", 0.5, 0, 0.1176]], "relaxed_in": "r²SCAN", "starting_structure": "a calculated one from the Alexandria database"}, "ground_state": {"method": "r²SCAN", "program": "dft", "energy_above_hull_meV_per_atom": 48, "magnetic_order": "ferrimagnetic", "kind_of_order_is_decided_in_this_method": false}, "notes_on_the_results": {"notes": ["The anisotropy is not settled, since the spins' response to spin–orbit coupling could not be solved.", "The remaining notes are on the crystal's structure and ground state.", "The magnetic order is undecided, since the lowest states are too close to rank with confidence."]}, "run_times": {"this_calculation": ["r²SCAN single point with force-theorem magnetic anisotropy, stopped by an error, 2 runs (8 atoms, 200 k-points, spin-polarised): 1.8 to 2.0 min each on 16 vCPUs (AMD EPYC)."]}}